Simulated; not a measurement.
{"material": "amorphous Si₀.₆Al₀.₄O₁.₈ on Si", "family": "amorphous insulators on silicon, germanium and other cubic channels", "design": {"channel": "Si", "host": "Si", "guest": "Al", "share": 0.4, "nitrogen": 0}, "what": "band alignment of amorphous Si₀.₆Al₀.₄O₁.₈ and Si(001), as the mean of 10 stacks", "method": "A stack is periodic, with two abrupt interfaces on Si(001), and has no native oxide, interlayer, hydrogen or fixed charge. The insulator has just enough extra anions to take the electrons of the faces' cut bonds. The insulator was melted and quenched between the faces by the learned potential PET-MAD, with every mass set to 25 u, under restraints that keep the channel whole, its back bonds free of anions, the anions apart and the film unpolarised. Then r²SCAN relaxed it for up to about eight steps at one k-point, with the channel's inner planes held, and lined up the two sides by the potentials at their atoms. The insulator's edges are medians over 6 cells of the glass alone, which PET-MAD quenched and r²SCAN relaxed. They are from PBE0 with 1/ε∞ of exact exchange, in one snapshot of PET-MAD's zero-point and 300 K vibrations. The channel's edges are HSE06's at r²SCAN's lattice, with the valence edge raised as spin–orbit coupling raises r²SCAN's. The code is our DFT code, but for the channel's lattice and spin–orbit shift and the glass's ε∞, which are VASP's. The optical permittivity is from r²SCAN in VASP.", "check_against_measurements": {"summary": "This method failed its check, against internal photoemission from one group on 12 channels and photoemission from seven groups on silicon. Between channels, a change in the insulator's conduction edge over the channel's valence edge was 0.68 eV off (root mean square), where 0.5 was allowed and predicting no change gives 0.70. A change of insulator was 0.69 eV off for electrons, against 0.64, and 0.87 for holes, against 0.92. Without silica, both were about twice as far off as predicting no change. Against internal photoemission, the conduction edges of insulators other than silica lay 0.5 eV too low on silicon, on average, and 0.5 eV too high on germanium. Barriers for holes were 0.7 eV too high on average, and Al₂O₃'s and HfO₂'s on silicon 0.9 to 2.3 eV too high. Nine of the alloy channels weren't compared, SiGe among them. The channel's gap, which the barrier for electrons subtracts, is unchecked, as are the density, the permittivity and the bonds.", "properties": {}}, "caveats": ["The potential feels no long-range field, and it sets where the ions near the interface end up, and so the interface's dipole. Melting eight pairs again in r²SCAN moved their mean barriers by up to 0.7 eV, and the standard errors leave that out.", "A stack has a gap if r²SCAN gives it over 0.3 eV at its one k-point. The others are averaged in, and the mean is unsound if they are the majority.", "By our own rule, a cell is partly crystallised if its cations' strongest Bragg peak is over half a perfect crystal's. Glassy ones have 0.15 to 0.4 of it, and some lie between.", "The hybrid's gaps of these glasses can miss those of real films by about 2 eV either way. Silica's is 9.9 eV against a measured 8.9 (Afanas'ev and Stesmans, 2000)."], "against_photoemission": "This very pair wasn't compared. In the check's Si₀.₆Hf₀.₄O₂ on Si, the insulator's conduction edge over the channel's valence edge is 0.28 eV above one group's measured value, and the barrier for holes is 1.22 eV above one group's measured value. In the check's SiO₂ on Si, the insulator's conduction edge over the channel's valence edge is 0.11 eV below the median of 3 series of measurements (whose values span 0.2 eV), and the barrier for holes is 1.13 eV above the median of 5 series of measurements (whose values span 0.5 eV). This design may miss by another amount.", "percent_of_stacks_with_a_gap": 90.0, "channel_gap_ev": 1.117, "values": {"electron_barrier_ev": 2.548, "hole_barrier_ev": 5.043, "insulator_gap_ev": 8.709, "density_g_cm3": 2.327, "optical_permittivity": 2.228}, "standard_errors_of_sampling": {"electron_barrier_ev": 0.326, "hole_barrier_ev": 0.33, "insulator_gap_ev": 0.133, "density_g_cm3": 0.031, "optical_permittivity": 0.021}, "standard_deviation_between_stacks_ev": 1.013, "with_the_glass_edges_from": {"r2scan": {"electron_barrier_ev": 1.416, "hole_barrier_ev": 2.519}, "hse06": {"electron_barrier_ev": 1.652, "hole_barrier_ev": 3.395}, "dielectric_dependent_pbe0_at_rest": {"electron_barrier_ev": 2.657, "hole_barrier_ev": 5.228}}, "partly_crystallised_but_counted_with_the_rest": {"stacks": "0 of 10", "cells_of_the_glass": "0 of 6"}, "definitions": "The barrier for holes is the channel's valence edge less the insulator's, and that for electrons is the insulator's conduction edge less the channel's. By our own rule, the glass's valence edge passes over one filled level for every 20 anions, which in oxides usually puts it 0.2 to 0.7 eV under the highest, and with nitrogen can put it further. Its conduction edge passes over up to as many empty levels that are spread over fewer than ten atoms.", "run_times": ["r²SCAN and HSE06 on the channel's crystal in our DFT code (8 atoms): 26 s on 16 vCPUs (Intel Xeon).", "melt, quench and vibrations of the glass with PET-MAD, 6 runs (112 atoms): 2,626 to 3,510 s each on 4 vCPUs (AMD EPYC).", "r²SCAN relaxation of the glass in our DFT code, 6 runs (112 atoms): 91 to 248 s each on 16 vCPUs (AMD EPYC, Intel Xeon).", "levels of the glass in our DFT code, once with HSE06 and twice with dielectric-dependent PBE0, 6 runs (112 atoms): 170 to 353 s each on 16 vCPUs (AMD EPYC, Intel Xeon).", "melt and quench of the insulator on the channel with PET-MAD, 10 runs (230 atoms): 615 to 1,638 s each on 16 vCPUs (AMD EPYC, Intel Xeon).", "r²SCAN relaxation of the stack in our DFT code, 10 runs (230 atoms): 95 to 227 s each on 16 vCPUs (AMD EPYC, Intel Xeon)."]}